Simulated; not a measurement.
{"formula": "La(HCO2)3", "space_group": "R3m", "property": "large polarons", "method": {"name": "r²SCAN, by Fröhlich's model and Feynman's solution of it, from the band masses, the Born charges and the vibrations at Γ", "program": "dft", "known_error": "In our tests on six simple semiconductors and halides, the electrons' coupling lay within 20% of the value that follows from measurements in five (listed by Devreese, arXiv:cond-mat/0004497) and was half of it in CuCl (whose measured phonon we took from memory), and holes, edges of d or f bands and compounds of Pb, Bi or Po weren't tested."}, "notes": ["Masses are in electron masses, at the polar phonons' energy from each band edge, and α is the Fröhlich coupling. The model leaves out short-range forces, which can trap a carrier whatever its α.", "Here k is in the reciprocal vectors of the cell that is given.", "The remaining notes are on the crystal's structure and ground state.", "The gap in r²SCAN is typically 20 to 30% too narrow, by our tests."], "structure": {"cell": {"a": 10.729, "c": 4.171}, "sites": [["La", "3a", 0, 0, 0], ["H", "9b", 0.1616, 0.8384, 0.4569], ["C", "9b", 0.1805, 0.8195, 0.2071], ["O", "9b", 0.135, 0.865, 0.9861], ["O", "9b", 0.248, 0.752, 0.1638]], "relaxed_in": "r²SCAN", "starting_structure": "a calculated one from the Materials Project"}, "values": {"electron_frohlich_coupling": 5.39, "electron_polaron_binding_meV": 286, "electron_polaron_mass_m_e": 11, "hole_frohlich_coupling": 8.72, "hole_polaron_binding_meV": null, "hole_polaron_mass_m_e": null, "mean_longitudinal_polar_phonon_meV": 49}, "ground_state": {"method": "r²SCAN", "program": "dft", "energy_above_hull_meV_per_atom": 123, "magnetic_order": "none"}, "notes_on_the_results": {"notes": ["ε∞ is 2.91 and ε₀ is 7.47, and 1/ε∞ − 1/ε₀, as a mean over directions, is 0.209. The longitudinal polar modes that screen most lie between 31 and 206 meV. One mean stands for them only roughly.", "Electrons, at the zone-boundary point k = (0, 1, 0.5): the conductivity mass is 2.4, and α uses ⟨√m⟩² = 2.1, over 2 bands. Summed over the polar modes, α is 5.39, and with a mean phonon of 49 meV the length √(ħ/2mω) is 6.0 Å. The polaron is bound by 286 meV, and its mass is 11. The bands' mixing, which is left out, would make the polaron heavier.", "Holes, at a point near k = (0, 0, 0.51): the conductivity mass is 2.7, and α uses ⟨√m⟩² = 5.6, over 2 bands. Summed over the polar modes, α is 8.72, and with a mean phonon of 51 meV the length √(ħ/2mω) is 3.7 Å. The polaron is bound by 558 meV, and its mass is 510. With the band's anisotropy, the coupling adds to the polaron's mass, to first order, as α = 15.78 would in a round band. The bands' mixing, which is left out, would make the polaron heavier. By direction and band, the masses run from about 0.88 to 46 or more, so one mass stands for them only roughly. The polaron's binding and mass count as no value, since so strongly coupled a carrier may well trap itself and hop, which a large polaron's model doesn't describe. Many carriers would lie further from the edge than the band was followed, so the conductivity mass and the polaron's mass are rough. At the zone-boundary point k = (0, 1, 0.5) the valence bands are within 0.05 eV of this edge, which a parabola with that conductivity mass wouldn't be, so the holes' values are rough.", "Each band within 0.12 eV of an edge is calculated out to 0.4 Å⁻¹ from it, and interpolated smoothly between the calculated directions. The conductivity mass is from the carriers' mean squared speed in those bands, by Boltzmann's weights. Their kT is set to two fifths of the phonons' energy, so that a parabolic band's current would be carried at that energy.", "For the coupling and the range of masses, a band is taken as a parabola in each direction, which understates α and the polaron's mass where it flattens further out. Where it doesn't reach the phonons' energy, the parabola is fitted where it comes nearest to that, and is rough. In the coupling, a split-off band counts by its Boltzmann factor at 300 K, or is left out if it's over 0.04 eV away and flat in some direction. A polaron's mass is the conductivity mass times the factor that Feynman's whole solution gives for the ellipsoid that best fits its band."]}, "run_times": {"this_property": ["r²SCAN DFPT Γ-point phonons, permittivity and Born charges with their ground state (13 atoms, 112 k-points, further k-points of its own for the field's response): 29 s on 16 vCPUs (Intel Xeon).", "r²SCAN single point with band energies, 3 runs (13 atoms, 112 k-points): from 7 s (bands at 1 k-point) to 17 s (bands at 71 k-points) on 4 vCPUs (Intel Xeon), summing to 39 s.", "r²SCAN single point with band energies (13 atoms, 112 k-points, bands at 169 k-points): 16 s on 4 vCPUs (Intel Xeon).", "Together these used 11 vCPU-minutes."]}}